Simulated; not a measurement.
{"formula": "PbC10N2H8Br2", "space_group": "C2/m", "property": "orbital make-up of the electronic states", "method": {"name": "r²SCAN+rVV10, with Löwdin's projections of the states", "program": "our DFT code", "known_error": "In our tests on 61 crystals, our DFT code and VASP agreed within 0.05 eV on a centre and 1 point on a share nine times in ten, but another choice of orbitals often changes a share by 10 to 60% of itself, and typically moves a centre by 0.1 eV, or by 0.3 for an early metal's d and 0.7 for a metal's p."}, "notes": ["Our DFT code projects the states on free atoms' orbitals, made orthogonal by Löwdin's method, and our own script averages over energy, so counts and shares are approximate.", "A shell's centre is the mean energy of the middle 80% of its filled states, over all its element's atoms, and its marks are the means around their 10% and 90% points. Its count includes its share of the bonds, so a formally empty shell has one too.", "Energies are from the valence-band top, and states are counted down to −12 eV, or −17 for Pb 6s. A shell may have gaps between its marks, so its centre is a mean and needn't be a level. Weight in a distant band can pull a mark far out, and the centre too.", "The shares of the highest filled and the lowest empty state are means over any states that are degenerate with them. Those within 0.3 eV can differ, since a flatter band nearby can outweigh that state.", "The rest of the states lies in shells that aren't named, such as most elements' outer s, or in no orbital, as between the atoms.", "These states are calculated without spin–orbit coupling, which would split Br 4p and Pb 6p.", "The remaining notes are on the crystal's structure and ground state.", "Without spin–orbit coupling, the gap in r²SCAN+rVV10 of a halide of Tl or Pb is typically about 10% too narrow."], "caution": "Some of these results are doubtful; see the notes after them.", "structure": {"cell": {"a": 12.064, "b": 12.419, "c": 4.135, "beta": 97.69}, "sites": [["N", "4g", 0, 0.2146, 0], ["H", "8j", 0.1475, 0.2228, 0.8], ["H", "8j", 0.1551, 0.4202, 0.7921], ["Pb", "2a", 0, 0, 0], ["C", "4g", 0, 0.4405, 0], ["C", "8j", 0.0823, 0.2701, 0.8902], ["C", "8j", 0.0856, 0.3815, 0.8858], ["Br", "4i", 0.1825, 0, 0.5722]], "relaxed_in": "r²SCAN+rVV10", "starting_structure": "a measured one from the Crystallography Open Database"}, "values": {"filled_shells": {"N 2p": {"electrons_per_atom": 3.6, "centre_eV": -4.48, "lower_mark_eV": -10.0, "upper_mark_eV": -1.3}, "H 1s": {"electrons_per_atom": 0.7, "centre_eV": -6.22, "lower_mark_eV": -10.3, "upper_mark_eV": -3.3}, "Pb 6s": {"electrons_per_atom": 2.0, "centre_eV": -6.02, "lower_mark_eV": -7.9, "upper_mark_eV": -0.2}, "Pb 6p": {"electrons_per_atom": 1.1, "centre_eV": -2.43, "lower_mark_eV": -4.1, "upper_mark_eV": -1.8}, "C 2p": {"electrons_per_atom": 2.8, "centre_eV": -5.25, "lower_mark_eV": -10.0, "upper_mark_eV": -1.6}, "Br 4p": {"electrons_per_atom": 5.5, "centre_eV": -1.57, "lower_mark_eV": -2.8, "upper_mark_eV": -0.6}}, "shares_within_0.3_eV_of_the_valence_band_top_percent": {"Br 4p": 57, "Pb 6s": 19, "N 2p": 13, "C 2p": 5, "H 1s": 1, "the rest": 5}, "shares_within_0.3_eV_of_the_conduction_band_bottom_percent": {"C 2p": 68, "N 2p": 26, "Pb 6p": 1, "Br 4p": 1, "the rest": 3}, "shares_of_the_highest_filled_state_percent": {"Br 4p": 59, "Pb 6s": 19, "N 2p": 12, "C 2p": 5, "H 1s": 1, "the rest": 4}, "shares_of_the_lowest_empty_state_percent": {"C 2p": 65, "N 2p": 26, "Pb 6p": 4, "Br 4p": 2, "the rest": 3}}, "ground_state": {"method": "r²SCAN+rVV10", "program": "our DFT code", "energy_above_hull_meV_per_atom": 192, "magnetic_order": "none"}, "notes_on_the_results": {"notes": ["What a shell has below the lowest energy that is counted, as in the 2s bands of N, O and F, is left out, so its count can be short. That limit may run through a band here, so the marks and centres of H 1s and C 2p may depend on it."]}, "run_times": {"this_property": ["Our DFT code, r²SCAN+rVV10 single point with density of states (23 atoms, 54 k-points, 686-point k-mesh for the density of states): 29 s on 16 vCPUs (AMD EPYC)."]}}